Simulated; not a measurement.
{"formula": "Fr4MnSb2Cl12", "space_group": "R-3m", "property": "band gap", "method": {"name": "HSE06, without phonons or spin–orbit coupling, but for the values that name the coupling", "program": "dft", "known_error": "We have no test on such magnets, and in our tests on 44 magnetic insulators of 3d metals HSE06 missed the measured gap by 0.7 eV on average."}, "notes": ["Excitations within a partly filled d shell can absorb light far below this gap.", "That is with the moments along c, and is only an estimate, since a magnet's band edges may be other states in the two methods.", "The remaining notes are on the crystal's structure and ground state.", "Nearly all the compounds of Fr from which the hull is built are copies of like elements' compounds, so a missing competing phase is likelier than usual.", "r²SCAN+U+rVV10 can choose the wrong magnetic order, or give one to a crystal that really has none."], "values": {"band_gap_eV": 3.37, "gap_type": null, "least_direct_gap_eV": null, "band_gap_with_spin_orbit_eV": 3.3, "sizes_of_the_largest_moments_within_atomic_spheres_μB": {"Mn": 4.47}}, "structure": {"cell": {"a": 7.523, "c": 36.602}, "sites": [["Fr", "6c", 0, 0, 0.1236], ["Fr", "6c", 0, 0, 0.374], ["Mn", "3a", 0, 0, 0], ["Sb", "6c", 0, 0, 0.2467], ["Cl", "18h", 0.1587, 0.8413, 0.2086], ["Cl", "18h", 0.1575, 0.8425, 0.96]], "relaxed_in": "r²SCAN+U+rVV10 (U = 1.7 eV on Mn)", "starting_structure": "a guess, made by putting other elements into another crystal's structure, with its cell estimated from like compounds, by learned potentials and a fit to DFT's volumes"}, "ground_state": {"method": "r²SCAN+U+rVV10", "program": "dft", "energy_above_hull_meV_per_atom": 0, "band_gap_eV": 2.81, "band_gap_with_spin_orbit_eV": 2.73, "magnetic_order": "antiferromagnetic"}, "notes_on_the_results": {"notes": ["Whether the gap is direct is left open, since the calculated cell, of 38 atoms, is nearly 4 copies of a smaller one, whose bands it folds together.", "The gap with spin–orbit coupling is HSE06's, less the 0.07 eV that the coupling takes from the gap in r²SCAN+U+rVV10 on this structure.", "The remaining notes are on the crystal's structure and ground state.", "The spins lie 7.5 Å or more apart and hardly couple, so they would be paramagnetic at all but the lowest temperatures."]}, "run_times": {"this_property": ["HSE06 single point with band energies (38 atoms, 6 k-points, bands at 3 k-points, spin-polarised): 2.0 min on 32 vCPUs (Intel Xeon)."]}}